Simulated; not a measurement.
{"formula": "Hf3MnCo8", "space_group": "R3m", "property": "magnetic ground state among collinear orders", "method": {"name": "r²SCAN", "program": "dft", "known_error": "On metals of V to Ni other than oxides and halides in our tests, it told rightly whether a magnet has a net moment or is an antiferromagnet in 82 of 96, made strong magnets' net moments 14% too large on average, and gave moments to 13 of 22 that have no magnetic order. Its competing phases and elements may have used any of our builds. Put on one zero, their energies agreed within 0.13 meV per atom in nine of ten, but about one magnetic run in fifty ended in another state."}, "notes": ["The moments are spins alone, and a site's is that within a sphere whose radius is about 0.4 of its atom's shortest bond.", "A label such as Hf1 counts that element's sites, in the structure's order.", "The values with spin–orbit coupling rest on a further run, with no atom moved and the spins started along c. All the others leave it out.", "Moments that are too large can reverse the polarisation's sign, as they do in iron.", "r²SCAN puts the magnetic metals Cr, Fe and Co too low in energy beside many of their compounds, so one that has been made can seem unstable, most of all where that element is among its competing phases.", "In our tests r²SCAN made most magnetic metals' net moments too large, a few by over half. A weak moment can be several times too large, and even a large one may not be real."], "caution": "Some of these results are doubtful; see the notes after them.", "values": {"magnetic_order": "ferromagnetic", "kind_of_order_is_decided_in_this_method": true, "net_moment_μB_per_formula_unit": 13.4, "magnetisation_T": 0.98, "site_moments_μB": {"Hf1": -0.29, "Hf2": -0.3, "Hf3": -0.31, "Mn": 3.78, "Co1": 1.66, "Co2": 1.4, "Co3": 1.48, "Co4": 1.54}, "spin_polarisation_at_fermi_level_percent": -50, "with_spin_orbit": {"sizes_of_spin_moments_μB": {"Hf": 0.3, "Mn": 3.78, "Co": {"from": 1.41, "to": 1.66}}, "net_spin_moment_μB_per_formula_unit": 13.42}, "without_it_on_the_same_k_points": {"sizes_of_spin_moments_μB": {"Hf": 0.3, "Mn": 3.78, "Co": {"from": 1.41, "to": 1.66}}, "net_spin_moment_μB_per_formula_unit": 13.41}, "list_of_orders": [{"order": "parallel spins", "energy_meV_per_magnetic_atom": 0}, {"order": "spins opposed in none of the Co1–Co4 pairs at 2.40 Å, all of the Co2–Co3 pairs at 2.41 Å, none of the Co1–Co3 pairs at 2.42 Å, none of the Co2–Co4 pairs at 2.42 Å and none of the Co3–Mn pairs at 2.79 Å", "energy_meV_per_magnetic_atom": 28}, {"order": "spins opposed in none of the Co1–Co4 pairs at 2.40 Å, none of the Co2–Co3 pairs at 2.41 Å, none of the Co1–Co3 pairs at 2.42 Å, all of the Co2–Co4 pairs at 2.42 Å and none of the Co3–Mn pairs at 2.79 Å", "energy_meV_per_magnetic_atom": 34}, {"order": "spins opposed in all of the Co1–Co4 pairs at 2.40 Å, none of the Co2–Co3 pairs at 2.41 Å, none of the Co1–Co3 pairs at 2.42 Å, none of the Co2–Co4 pairs at 2.42 Å and all of the Co3–Mn pairs at 2.79 Å", "energy_meV_per_magnetic_atom": 72}]}, "structure": {"cell": {"a": 4.821, "c": 23.677}, "sites": [["Hf", "3a", 0, 0, 0], ["Hf", "3a", 0, 0, 0.1276], ["Hf", "3a", 0, 0, 0.5095], ["Mn", "3a", 0, 0, 0.6308], ["Co", "3a", 0, 0, 0.3162], ["Co", "3a", 0, 0, 0.8162], ["Co", "9b", 0.1669, 0.8331, 0.3995], ["Co", "9b", 0.1667, 0.8333, 0.9001]], "relaxed_in": "r²SCAN", "starting_structure": "a calculated one from the Alexandria database"}, "ground_state": {"method": "r²SCAN", "program": "dft", "energy_above_hull_meV_per_atom": 12}, "notes_on_the_results": {"notes": ["By their coarse meshes of k-points, the list's energies can be several meV off.", "The polarisation is averaged over about 0.1 eV, and is negative since it favours the minority spin.", "The opposed moments on Hf are too small to count in the order's name, and over 0.5 μB they would make it ferrimagnetic.", "This is the lowest state found from 34 collinear starts. The list's distances and energies, per Mn or Co atom, are from rougher runs with fewer k-points, on the structure relaxed from parallel spins. With the two compared states relaxed and with the full k-points, the best other state lies 25 meV per Mn or Co atom higher. The list leaves out further states, from +53 up."]}}